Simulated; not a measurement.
{"material": "amorphous SiO₂/largely crystalline HfO₂ with an oxide layer of 75% Gd and 25% Th", "family": "dipole layers between amorphous silica and largely crystalline hafnia", "design": {"dopant": "Gd", "codopant": "Th", "share": 25}, "added_cations_1e14_per_cm2": {"Gd": 5.44, "Th": 1.81}, "method": "Learned potentials made this structure. NEP89 quenched the two films, and PET-MAD relaxed them, and then, with every mass set to 25 u, melted the middle of the stack at 5000 K, held it at 3200 K for 4.5 ps, cooled it to 1400 K in 9 ps and then to 100 K, and relaxed it. r²SCAN in VASP at 420 eV (PAW, Γ point, dipole correction) then relaxed it for up to 12 steps, towards 0.12 eV/Å. Atoms tagged 0 stayed where the potentials put them, and those tagged 2 moved as one body. A threshold shift is the vacuum step of a blank, which is the same stack with a layer of HfO₂, less this stack's. The learned potential is poor for open 4f shells, so it melted Y in place of Gd, and only the DFT relaxation tells the two apart. There Gd is trivalent, with its 4f electrons held in the core, so their levels are left out of the gap. Our DFT code has no PAW file of Eu, Gd or Yb with 4f in the core, so VASP calculated these cells. The undoped ones are our DFT code's.", "check_against_measurements": "This method missed its check: for six elements, differences between mean shifts were 0.32 V off, where 0.25 was allowed and predicting no change gives 0.44. That supports a large change's direction, and not its size. The other quantities are unchecked. Measured with Gd alone, in other stacks: about −0.35 V from a cap of unknown dose, though +0.11 V without the gate's silicon overlayer (Caraveo-Frescas et al., Applied Physics Letters, 2012). No measured shift was compared for Th.", "limits": "There is no silicon channel, gate metal or fixed charge, and the layer was put at the interface by hand. The potentials have no explicit long-range electrostatics. PET-MAD's energies favour large dipoles more than r²SCAN's do, so it probably exaggerates differences between layers. The slab's free faces can set its gap. The melt's height is fixed by an assumed volume for each oxide, which the added thickness mostly repeats.", "note": "This is one small glass. Its step scatters from glass to glass by 0.6 to 1.2 V, depending on the layer, so only the mean of many is a prediction. A state's shares are of its weight inside VASP's PAW spheres, and another division would give other shares.", "zero_of_the_shifts": "The blank only adds HfO₂ to HfO₂, which should shift nothing, yet its vacuum step lies 0.26 ± 0.05 V from that of the stack with no layer, for an unknown cause. So the zero of these shifts is unsure by about that much, and those from the blank were mostly more negative than the measured ones.", "threshold_shift_of_all_cells_V": {"mean": -0.355, "standard_error": 0.073, "cells": 128, "mean_from_the_stack_with_no_layer": -0.09}, "r2SCAN": {"vacuum_step_hafnia_less_silica_eV": -1.16, "slab_gap_eV": 4.176, "highest_filled_state_shares": {"Si": 0.0, "O": 0.93, "Hf": 0.04, "Gd": 0.03, "Th": 0.01}, "lowest_empty_state_shares": {"Si": 0.0, "O": 0.14, "Hf": 0.86, "Gd": 0.0, "Th": 0.0}, "threshold_shift_V": 0.198, "largest_force_left_eV_per_angstrom": 0.296, "dopants": {"Gd": {"effective_coordination_number": 4.82, "oxygen_bond_angstrom": 2.273, "share_of_its_oxygens_on_Si": 0.38, "share_of_its_oxygens_on_Hf": 0.5}, "Th": {"effective_coordination_number": 4.88, "oxygen_bond_angstrom": 2.277, "share_of_its_oxygens_on_Si": 0.36, "share_of_its_oxygens_on_Hf": 0.36}}, "Si_O_Si_bridges": 44, "oxygens_on_one_Si": 8, "O_O_bonds": 0}, "structure_from_the_learned_potentials": {"cell_angstrom": [10.5, 10.5, 29.0], "elements": "Si O Si O O Si Si O Si O O O O Si O Si O O O O Si O Si O O Si Si Si O O O O Si O O Si O O O Si O O O Si O Si O O O O O O O Si Si O O O O O O O Si Si Si O Si O O Si O O Hf Hf Hf Hf Hf O O O Hf Hf O Hf Hf O O O O O O Hf O O O O O O Hf Hf O Hf O O O O O O Hf O O O Hf O Hf O Hf Hf O O O O O Hf O Hf O O O O O Hf Hf O Hf Hf O O O O O O O O O O O O O Gd Th O Gd Th Gd O O O O Gd O O O Gd Gd", "tags": "111100101001000000000101111000010101001010100010101100110001111111110011222122222111221121121212111112121112121222121121221212121221122121112122111111111111111111111", "positions_angstrom": [[7.507, 4.912, 8.923], [5.025, 3.06, 11.725], [0.312, 3.997, 12.25], [2.649, 1.971, 11.977], [0.617, 8.298, 5.635], [5.634, 7.336, 8.315], [6.169, 4.204, 11.594], [6.863, 6.361, 8.765], [1.307, 1.303, 12.621], [8.092, 10.269, 7.711], [0.619, 5.64, 5.77], [5.058, 7.93, 9.694], [3.835, 1.949, 5.144], [0.667, 4.243, 6.6], [4.625, 6.351, 7.489], [8.202, 0.136, 6.116], [4.425, 3.103, 7.386], [7.179, 9.641, 5.304], [0.771, 4.534, 8.199], [8.822, 2.155, 8.345], [4.677, 1.736, 8.224], [6.866, 4.034, 10.125], [8.435, 2.931, 6.978], [2.653, 8.752, 9.345], [0.309, 5.708, 15.088], [2.296, 5.442, 11.076], [3.639, 2.735, 10.944], [1.352, 7.004, 6.23], [7.817, 1.752, 5.993], [5.42, 7.312, 5.143], [9.778, 3.491, 6.278], [0.193, 8.617, 10.01], [3.579, 0.453, 5.787], [7.935, 0.924, 12.965], [2.006, 3.444, 6.168], [3.658, 8.17, 10.474], [9.753, 10.49, 5.636], [1.272, 7.04, 7.864], [3.212, 6.733, 11.116], [5.799, 8.831, 5.709], [3.846, 9.027, 11.812], [2.869, 7.014, 5.682], [0.095, 3.595, 10.684], [7.788, 0.97, 8.759], [6.238, 1.427, 8.548], [0.658, 9.84, 6.132], [9.038, 5.246, 9.303], [2.009, 0.063, 5.578], [0.958, 5.929, 10.291], [0.725, 9.852, 7.741], [7.968, 0.477, 10.292], [9.12, 9.266, 12.019], [3.978, 0.544, 7.365], [3.627, 3.347, 5.99], [0.159, 9.223, 11.538], [0.722, 0.275, 11.506], [5.976, 8.555, 7.302], [4.214, 4.76, 5.391], [7.401, 4.099, 7.501], [1.704, 4.842, 12.488], [0.9, 8.35, 12.7], [3.907, 1.824, 9.646], [8.249, 4.937, 13.634], [0.039, 4.804, 9.58], [7.835, 10.308, 11.81], [5.693, 5.695, 11.803], [1.171, 8.543, 8.718], [1.49, 4.43, 20.177], [4.566, 9.791, 5.226], [4.319, 6.324, 5.886], [0.373, 2.603, 13.082], [3.049, 4.166, 10.416], [6.925, 4.449, 22.325], [9.513, 2.695, 23.424], [4.262, 9.698, 23.417], [4.504, 1.494, 16.007], [9.515, 9.695, 23.421], [8.366, 0.949, 23.849], [5.516, 6.196, 21.841], [2.794, 6.198, 22.036], [1.679, 4.448, 22.328], [5.463, 6.252, 19.605], [9.047, 2.436, 18.675], [0.122, 2.857, 19.805], [9.512, 6.194, 23.423], [5.556, 4.451, 23.8], [5.088, 3.151, 15.135], [1.6, 6.097, 18.229], [0.306, 7.95, 23.79], [2.465, 1.092, 16.501], [4.266, 5.947, 17.676], [1.679, 7.949, 22.32], [1.395, 7.938, 20.14], [8.364, 4.448, 23.852], [8.478, 4.111, 15.017], [0.305, 4.444, 23.798], [9.45, 1.648, 15.944], [1.111, 0.954, 20.127], [2.813, 4.449, 18.34], [2.649, 0.962, 18.552], [4.088, 0.981, 20.063], [6.928, 7.943, 22.322], [4.003, 2.538, 18.035], [2.792, 2.7, 22.04], [6.677, 4.494, 20.244], [1.28, 9.801, 18.15], [6.672, 7.966, 20.175], [0.267, 2.69, 21.842], [5.265, 2.704, 19.722], [8.046, 6.194, 22.03], [4.202, 7.858, 19.68], [5.513, 2.706, 21.84], [6.929, 0.948, 22.322], [2.792, 9.699, 22.028], [0.088, 9.514, 19.731], [5.555, 0.95, 23.789], [7.6, 1.015, 18.092], [5.274, 9.651, 19.67], [8.366, 7.941, 23.849], [9.599, 4.937, 12.724], [8.041, 2.7, 22.035], [3.115, 7.952, 23.847], [9.071, 10.139, 18.57], [4.262, 2.7, 23.426], [6.642, 2.944, 18.211], [1.676, 0.948, 22.322], [9.718, 5.092, 17.822], [3.115, 0.947, 23.848], [2.533, 4.318, 16.287], [0.264, 9.699, 21.836], [5.556, 7.949, 23.793], [0.184, 6.088, 19.662], [8.023, 4.368, 18.719], [3.115, 4.452, 23.857], [4.264, 6.199, 23.426], [8.018, 8.141, 18.057], [5.515, 9.694, 21.833], [6.676, 0.961, 19.983], [6.606, 9.584, 18.113], [7.084, 6.215, 18.223], [0.271, 6.194, 21.843], [1.351, 2.829, 18.214], [0.306, 0.943, 23.796], [8.038, 9.696, 22.04], [9.393, 4.523, 20.228], [6.598, 9.326, 12.027], [7.204, 3.906, 12.863], [1.498, 0.469, 13.982], [6.504, 1.082, 16.375], [4.306, 5.196, 15.522], [2.991, 9.03, 13.916], [9.482, 7.722, 19.399], [6.028, 7.485, 12.838], [0.172, 3.924, 16.115], [2.718, 7.984, 18.111], [7.84, 6.486, 13.811], [3.93, 9.919, 18.081], [4.399, 7.15, 14.391], [4.364, 0.059, 14.692], [0.551, 0.097, 16.067], [1.38, 8.604, 15.511], [4.219, 4.489, 19.824], [8.916, 8.285, 16.335], [10.052, 7.542, 14.561], [7.579, 2.069, 14.664]]}, "structure_after_r2SCAN": {"cell_angstrom": [10.5, 10.5, 29.0], "elements": "Si O Si O O Si Si O Si O O O O Si O Si O O O O Si O Si O O Si Si Si O O O O Si O O Si O O O Si O O O Si O Si O O O O O O O Si Si O O O O O O O Si Si Si O Si O O Si O O Hf Hf Hf Hf Hf O O O Hf Hf O Hf Hf O O O O O O Hf O O O O O O Hf Hf O Hf O O O O O O Hf O O O Hf O Hf O Hf Hf O O O O O Hf O Hf O O O O O Hf Hf O Hf Hf O O O O O O O O O O O O O Gd Th O Gd Th Gd O O O O Gd O O O Gd Gd", "tags": "111100101001000000000101111000010101001010100010101100110001111111110011222122222111221121121212111112121112121222121121221212121221122121112122111111111111111111111", "positions_angstrom": [[7.504, 4.912, 8.914], [5.026, 3.062, 11.704], [0.29, 4.113, 12.195], [2.598, 2.031, 11.963], [0.617, 8.298, 5.635], [5.634, 7.336, 8.315], [6.106, 4.267, 11.55], [6.863, 6.361, 8.765], [1.202, 1.425, 12.555], [8.092, 10.269, 7.711], [0.619, 5.64, 5.77], [5.068, 7.946, 9.69], [3.835, 1.949, 5.144], [0.667, 4.243, 6.6], [4.625, 6.351, 7.489], [8.202, 0.136, 6.116], [4.425, 3.103, 7.386], [7.179, 9.641, 5.304], [0.771, 4.534, 8.199], [8.822, 2.155, 8.345], [4.677, 1.736, 8.224], [6.842, 4.054, 10.109], [8.435, 2.931, 6.978], [2.643, 8.784, 9.296], [0.249, 6.044, 14.75], [2.302, 5.493, 11.039], [3.625, 2.76, 10.934], [1.352, 7.004, 6.23], [7.817, 1.752, 5.993], [5.42, 7.312, 5.143], [9.778, 3.491, 6.278], [0.163, 8.671, 9.976], [3.579, 0.453, 5.787], [8.077, 1.145, 12.873], [2.006, 3.444, 6.168], [3.647, 8.225, 10.422], [9.753, 10.49, 5.636], [1.272, 7.04, 7.864], [3.176, 6.808, 11.068], [5.799, 8.831, 5.709], [3.902, 9.101, 11.725], [2.869, 7.014, 5.682], [0.126, 3.604, 10.654], [7.788, 0.97, 8.759], [6.238, 1.427, 8.548], [0.658, 9.84, 6.132], [9.033, 5.249, 9.292], [2.009, 0.063, 5.578], [0.944, 5.959, 10.264], [0.725, 9.852, 7.741], [8.045, 0.496, 10.267], [9.136, 9.35, 12.068], [3.978, 0.544, 7.365], [3.627, 3.347, 5.99], [0.143, 9.358, 11.455], [0.629, 0.43, 11.391], [5.976, 8.555, 7.302], [4.214, 4.76, 5.391], [7.401, 4.099, 7.501], [1.699, 4.92, 12.457], [0.969, 8.514, 12.573], [3.892, 1.841, 9.64], [8.262, 5.132, 13.513], [0.035, 4.819, 9.563], [7.887, 10.463, 11.817], [5.56, 5.731, 11.745], [1.156, 8.547, 8.697], [1.562, 4.95, 19.872], [4.566, 9.791, 5.226], [4.319, 6.324, 5.886], [0.34, 2.756, 13.087], [3.067, 4.21, 10.409], [6.975, 4.969, 21.98], [9.562, 3.216, 23.079], [4.312, 10.218, 23.072], [4.374, 1.737, 15.786], [9.564, 10.216, 23.076], [8.415, 1.47, 23.504], [5.566, 6.717, 21.496], [2.844, 6.718, 21.691], [1.728, 4.969, 21.983], [5.536, 6.763, 19.259], [9.094, 2.943, 18.421], [0.152, 3.398, 19.503], [9.561, 6.715, 23.078], [5.606, 4.972, 23.455], [5.048, 3.359, 14.859], [1.712, 6.6, 17.948], [0.356, 8.471, 23.445], [2.284, 1.602, 16.23], [4.384, 6.355, 17.397], [1.728, 8.469, 21.975], [1.461, 8.427, 19.844], [8.414, 4.969, 23.507], [8.546, 4.311, 14.884], [0.355, 4.964, 23.453], [9.049, 1.755, 16.015], [1.15, 1.479, 19.816], [2.909, 4.951, 18.104], [2.646, 1.505, 18.268], [4.126, 1.486, 19.733], [6.977, 8.464, 21.977], [4.014, 3.07, 17.754], [2.841, 3.221, 21.695], [6.759, 4.99, 19.893], [1.389, 10.274, 17.93], [6.773, 8.469, 19.838], [0.317, 3.211, 21.497], [5.365, 3.183, 19.369], [8.096, 6.715, 21.685], [4.337, 8.419, 19.212], [5.563, 3.227, 21.496], [6.979, 1.469, 21.977], [2.841, 10.22, 21.684], [0.16, 9.982, 19.461], [5.604, 1.47, 23.444], [7.742, 1.502, 17.642], [5.348, 10.228, 19.301], [8.415, 8.462, 23.504], [9.552, 5.076, 12.523], [8.091, 3.221, 21.69], [3.165, 8.473, 23.502], [9.168, 10.6, 18.305], [4.312, 3.22, 23.081], [6.728, 3.446, 17.832], [1.726, 1.469, 21.977], [9.856, 5.514, 17.516], [3.165, 1.467, 23.503], [2.557, 4.818, 16.02], [0.314, 10.22, 21.491], [5.606, 8.469, 23.448], [0.275, 6.596, 19.343], [8.095, 4.857, 18.382], [3.164, 4.972, 23.512], [4.314, 6.719, 23.081], [8.076, 8.642, 17.839], [5.564, 10.215, 21.488], [6.725, 1.488, 19.679], [6.721, 10.081, 17.821], [7.187, 6.724, 17.904], [0.321, 6.714, 21.498], [1.411, 3.363, 17.95], [0.355, 1.464, 23.451], [8.088, 10.216, 21.695], [9.456, 5.064, 19.905], [6.593, 9.587, 12.046], [7.18, 4.084, 12.801], [1.278, 0.534, 13.889], [6.329, 1.43, 16.189], [4.448, 5.473, 15.271], [2.953, 9.245, 13.813], [9.572, 8.204, 19.102], [5.933, 7.667, 12.613], [0.342, 4.312, 15.875], [2.788, 8.487, 17.627], [7.808, 6.674, 13.659], [4.043, 10.605, 17.629], [4.432, 7.467, 14.238], [4.29, 0.368, 14.428], [0.334, 0.289, 15.997], [1.506, 8.828, 15.519], [4.314, 4.99, 19.545], [9.058, 8.856, 16.112], [9.932, 7.894, 14.306], [7.376, 2.344, 14.483]]}, "run_times": ["melt and quench of 2 cells with the learned potential PET-MAD, 64 runs (165 atoms): 2,091 to 6,829 s each on 4 vCPUs (AMD EPYC, Intel Xeon).", "r²SCAN relaxation in VASP, 128 runs (165 atoms): 1,042 to 4,880 s each on 16 vCPUs (AMD EPYC, Intel Xeon).", "HSE06 single point in VASP, 4 runs (165 atoms): 1,781 to 2,546 s each on 16 vCPUs (AMD EPYC)."]}